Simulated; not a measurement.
{"material": "AlN with Sr on 4.17% of the cation sites and Hf on 4.17% of the cation sites, stress-free", "series": ["AlN with 2 X on cation sites and 2 Hf on cation sites, in a cell of 48 formula units, stress-free: the element X changes", "AlN with 2 Sr on cation sites and 2 X on cation sites, in a cell of 48 formula units, stress-free: the element X changes", "AlN with n Sr on cation sites and n Hf on cation sites, in a cell of 48 formula units, stress-free: the number n changes"], "method": "Plane-wave PAW DFT in our DFT code, with static nuclei, in a neutral periodic cell of 48 formula units, Al44Sr2Hf2N48. Structures were searched with the learned potential PET-MAD, which also proposed the steps, and relaxed on r²SCAN+rVV10's forces at the k-point (¼, ¼, ¼). Values in r²SCAN, PBEsol and LDA are each relaxed again in that functional, on its own lattice, and HSE06's are single points on the r²SCAN+rVV10 structures. Energies, gaps and charges are taken on four k-points that include Γ, after a search for lower electronic states, which also tries spin in the main method, and in the others if the gap is narrow. A gap is between the last filled and the first empty level there, a defect's included. The smooth cutoff is centred at 570 eV, or 510 eV in HSE06. The cell's size and c/a are free, and it keeps its hexagonal or cubic shape. The cations are in one fixed quasi-random arrangement. Coordinations are Hoppe's effective ones, with their weighted bond lengths. The layered structure is the wurtzite's own cell, relaxed with each column's mean buckling held at zero, so it needn't be a minimum. Rock salt and zinc blende have a quasi-random arrangement of their own. Two cells' levels are lined up by the mean electrostatic potential at their N atoms. There is no vibrational, surface or interface energy.", "known_errors": ["The checks against measurements give mean differences, for r²SCAN+rVV10 unless another method is named. Our marks were set beforehand. A value's is in brackets, and changes between compositions or stresses have to be within 50% of their size, with 80% going the right way.", "The lattice constant a, against AlScN and GaScN films: 0.8% off on 13 values (mark 1%); the changes are 31% off; 9 of 9 go the right way. This met our marks.", "The ratio c/a, against AlScN, AlBN, GaScN and ZnMgO films: 0.9% off on 20 values (mark 1.5%); the changes are 33% off; 12 of 12 go the right way. This met our marks.", "The HSE06 gap, against AlScN, AlBN, AlYN and ZnMgO films: 12% off on 13 values (mark 10%); the changes are 39% off; 7 of 8 go the right way. This missed our marks.", "The dopant's share past which rock salt is lower than wurtzite, against where it first appears in films: 33% off on 4 values (mark 25%). This missed our marks. It's 49% against 35 to 40% in AlScN, 37% against 58% in ZnMgO, and 19% against 30% in AlCrN.", "Other dopants weren't checked, nor the effects of vacancies or strain.", "VASP's r²SCAN+rVV10 differs by 1% on 7 energies (of 339 meV per formula unit on average).", "In undoped crystals, on 33 energies (of 350 meV per formula unit on average), the differences from the RPA are 3% for r²SCAN+rVV10, 5% for r²SCAN, 9% for PBEsol, 6% for LDA and 4% for HSE06.", "A doped cell's stress-free phases are searched twice, the second time harder. So a lower form may remain.", "Another quasi-random arrangement of the dopants changed 36 energies between phases by 5% on average, and 27 meV per formula unit at most."], "energy_over_the_wurtzite_phase_meV_per_formula_unit": {"layered hexagonal (held flat)": {"r²SCAN+rVV10": 236.8, "r²SCAN": 246.2, "PBEsol": 196.4, "LDA": 195.0, "HSE06": 232.6, "methods_agree_on_the_sign": "yes"}, "rock salt": {"r²SCAN+rVV10": 360.2, "r²SCAN": 401.9, "PBEsol": 261.4, "LDA": 251.8, "HSE06": 352.6, "methods_agree_on_the_sign": "yes"}, "zinc blende": {"r²SCAN+rVV10": 74.3, "r²SCAN": 74.3, "PBEsol": 68.9, "LDA": 70.0, "HSE06": 78.6, "methods_agree_on_the_sign": "yes"}}, "lowest_of_these": {"r²SCAN+rVV10": "wurtzite", "r²SCAN": "wurtzite", "PBEsol": "wurtzite", "LDA": "wurtzite", "HSE06": "wurtzite"}, "changes": {"from": "AlN, stress-free", "the layered hexagonal (held flat) phase's energy over the wurtzite phase's, in meV per formula unit": {"r²SCAN+rVV10": 19.4, "r²SCAN": 18.8, "PBEsol": 11.7, "LDA": 13.8, "HSE06": 16.7, "methods_agree_on_the_sign": "yes"}, "the rock salt phase's energy over the wurtzite phase's, in meV per formula unit": {"r²SCAN+rVV10": 59.3, "r²SCAN": 59.7, "PBEsol": 52.7, "LDA": 57.8, "HSE06": 62.2, "methods_agree_on_the_sign": "yes"}, "the zinc blende phase's energy over the wurtzite phase's, in meV per formula unit": {"r²SCAN+rVV10": 26.4, "r²SCAN": 26.0, "PBEsol": 24.4, "LDA": 24.9, "HSE06": 26.3, "methods_agree_on_the_sign": "yes"}, "the wurtzite phase's gap, in eV": {"r²SCAN+rVV10": -1.14, "r²SCAN": -1.14, "PBEsol": -1.02, "LDA": -1.11, "HSE06": -1.11, "methods_agree_on_the_sign": "yes"}, "the wurtzite phase's last filled and first empty levels, in eV": {"HSE06": [0.68, -0.43]}}, "phases": {"wurtzite": {"search": "PET-MAD relaxed 51 starts, of which 51 kept this phase, and r²SCAN+rVV10 refined 2.", "r²SCAN+rVV10": {"a_A": 3.161, "c_A": 5.023, "c_over_a": 1.589, "mean_u": 0.3841, "least_and_most_buckling_of_a_column_A": [0.3, 0.67], "volume_per_cation_site_A3": 21.73, "by_element": {"Al": {"coordination": 4.0, "bond_A": 1.899, "bader_charge_e": 2.5}, "Sr": {"coordination": 4.0, "bond_A": 2.352, "bader_charge_e": 1.4}, "Hf": {"coordination": 4.0, "bond_A": 2.04, "bader_charge_e": 2.35}, "N": {"coordination": 3.8, "bond_A": 1.904, "bader_charge_e": -2.44}}}, "r²SCAN": {"a_A": 3.165, "c_A": 5.031}, "PBEsol": {"a_A": 3.169, "c_A": 5.029}, "LDA": {"a_A": 3.144, "c_A": 4.989}, "gap_eV": {"r²SCAN+rVV10": 3.75, "r²SCAN": 3.76, "PBEsol": 3.09, "LDA": 3.31, "HSE06": 4.52}}, "layered hexagonal (held flat)": {"r²SCAN+rVV10": {"a_A": 3.346, "c_A": 4.24, "c_over_a": 1.267, "mean_u": 0.5, "least_and_most_buckling_of_a_column_A": [0.0, 0.0], "volume_per_cation_site_A3": 20.55, "by_element": {"Al": {"coordination": 4.5, "bond_A": 1.953, "bader_charge_e": 2.52}, "Sr": {"coordination": 5.0, "bond_A": 2.304, "bader_charge_e": 1.35}, "Hf": {"coordination": 4.8, "bond_A": 2.089, "bader_charge_e": 2.37}, "N": {"coordination": 4.4, "bond_A": 1.959, "bader_charge_e": -2.46}}}, "r²SCAN": {"a_A": 3.349, "c_A": 4.248}, "PBEsol": {"a_A": 3.357, "c_A": 4.239}, "LDA": {"a_A": 3.332, "c_A": 4.198}, "gap_eV": {"r²SCAN+rVV10": 3.06, "r²SCAN": 3.08, "PBEsol": 2.63, "LDA": 2.6, "HSE06": 3.86}, "last_filled_and_first_empty_levels'_shifts_from_the_wurtzite_phase_eV": {"HSE06": [0.61, -0.05]}}, "rock salt": {"search": "PET-MAD relaxed 51 starts, of which 51 kept this phase, and r²SCAN+rVV10 refined 2.", "r²SCAN+rVV10": {"a_A": 4.129, "volume_per_cation_site_A3": 17.6, "by_element": {"Al": {"coordination": 5.8, "bond_A": 2.037, "bader_charge_e": 2.53}, "Hf": {"coordination": 6.0, "bond_A": 2.145, "bader_charge_e": 2.42}, "Sr": {"coordination": 6.0, "bond_A": 2.31, "bader_charge_e": 1.35}, "N": {"coordination": 5.7, "bond_A": 2.044, "bader_charge_e": -2.48}}}, "r²SCAN": {"a_A": 4.134}, "PBEsol": {"a_A": 4.137}, "LDA": {"a_A": 4.102}, "gap_eV": {"r²SCAN+rVV10": 3.27, "r²SCAN": 3.3, "PBEsol": 2.73, "LDA": 2.67, "HSE06": 4.08}, "last_filled_and_first_empty_levels'_shifts_from_the_wurtzite_phase_eV": {"HSE06": [0.37, -0.07]}}, "zinc blende": {"search": "PET-MAD relaxed 51 starts, of which 51 kept this phase, and r²SCAN+rVV10 refined 2.", "r²SCAN+rVV10": {"a_A": 4.435, "volume_per_cation_site_A3": 21.81, "by_element": {"Al": {"coordination": 4.0, "bond_A": 1.9, "bader_charge_e": 2.49}, "Hf": {"coordination": 4.0, "bond_A": 2.036, "bader_charge_e": 2.3}, "Sr": {"coordination": 4.0, "bond_A": 2.325, "bader_charge_e": 1.38}, "N": {"coordination": 3.8, "bond_A": 1.905, "bader_charge_e": -2.43}}}, "r²SCAN": {"a_A": 4.441}, "PBEsol": {"a_A": 4.445}, "LDA": {"a_A": 4.409}, "gap_eV": {"r²SCAN+rVV10": 2.29, "r²SCAN": 2.33, "PBEsol": 1.79, "LDA": 1.81, "HSE06": 2.97}, "last_filled_and_first_empty_levels'_shifts_from_the_wurtzite_phase_eV": {"HSE06": [0.58, -0.97]}}}, "r²SCAN+rVV10_structure_of_the_wurtzite_phase": {"cell_A": [[9.482, 0.0, 0.0], [0.0, 10.949, 0.0], [0.0, 0.0, 10.046]], "fractional_positions": {"Al": "0.9981 0.0025 0.0012; 0.1648 0.2517 0.9978; 0.0005 0.1671 0.2495; 0.1561 0.4137 0.2473; 0.9975 0.9980 0.4992; 0.1604 0.2542 0.4989; 0.9993 0.1670 0.7487; 0.1607 0.4185 0.7500; 0.9985 0.5003 0.9983; 0.1638 0.7485 0.0005; 0.0040 0.6661 0.2518; 0.1611 0.9166 0.2457; 0.9907 0.4996 0.5045; 0.1578 0.7530 0.5009; 0.9999 0.6654 0.7498; 0.1603 0.9154 0.7614; 0.3321 0.9999 0.9922; 0.5023 0.2462 0.0115; 0.3296 0.1734 0.2450; 0.5051 0.4105 0.2349; 0.5049 0.2478 0.4912; 0.3323 0.1598 0.7578; 0.3295 0.5022 0.0152; 0.4971 0.7491 0.9941; 0.3270 0.6756 0.2493; 0.5021 0.9204 0.2430; 0.5068 0.7522 0.5051; 0.3256 0.6714 0.7482; 0.5019 0.9148 0.7608; 0.6697 0.0005 0.9995; 0.8328 0.2487 0.9982; 0.6712 0.1627 0.2508; 0.8391 0.4113 0.2526; 0.6737 0.9947 0.4984; 0.8333 0.2465 0.5001; 0.6650 0.1567 0.7446; 0.8367 0.4162 0.7506; 0.6719 0.4991 0.0069; 0.8383 0.7536 0.9953; 0.8385 0.9226 0.2519; 0.6795 0.4982 0.5033; 0.8383 0.7529 0.5055; 0.6738 0.6689 0.7505; 0.8366 0.9178 0.7502", "Sr": "0.3386 0.0076 0.5023; 0.4965 0.4093 0.7584", "Hf": "0.3293 0.4986 0.4779; 0.6676 0.6734 0.2492", "N": "0.9988 0.0049 0.1886; 0.1612 0.2524 0.1848; 0.9997 0.1645 0.4412; 0.1418 0.4149 0.4344; 0.0010 0.0017 0.6915; 0.1676 0.2504 0.6922; 0.9997 0.1676 0.9385; 0.1684 0.4193 0.9425; 0.9971 0.5017 0.1880; 0.1637 0.7487 0.1881; 0.9963 0.6621 0.4426; 0.1379 0.9041 0.4280; 0.9985 0.4990 0.6938; 0.1612 0.7545 0.6921; 0.9994 0.6654 0.9396; 0.1597 0.9140 0.9511; 0.3313 0.0026 0.1937; 0.5055 0.2419 0.1965; 0.3286 0.2101 0.4236; 0.5211 0.4154 0.4388; 0.3295 0.9921 0.7387; 0.4958 0.2106 0.6723; 0.3345 0.1724 0.9476; 0.4991 0.4182 0.9958; 0.3279 0.5027 0.2119; 0.4869 0.7535 0.1816; 0.3339 0.6836 0.4380; 0.5345 0.8992 0.4237; 0.3016 0.5161 0.6750; 0.5001 0.7486 0.6960; 0.3310 0.6642 0.9406; 0.5052 0.9150 0.9491; 0.6720 0.9996 0.1871; 0.8345 0.2485 0.1894; 0.6716 0.1607 0.4387; 0.8357 0.4112 0.4404; 0.6688 0.9911 0.6908; 0.8307 0.2485 0.6910; 0.6652 0.1671 0.9379; 0.8329 0.4151 0.9416; 0.6766 0.4956 0.1961; 0.8469 0.7581 0.1869; 0.6723 0.6647 0.4510; 0.8364 0.9151 0.4412; 0.6950 0.5133 0.6855; 0.8380 0.7538 0.6945; 0.6689 0.6663 0.9472; 0.8347 0.9185 0.9396"}}, "run_times": ["one phase's search with PET-MAD, and its r²SCAN+rVV10 relaxations in our DFT code, 6 runs (96 atoms): 115 to 212 s each on 8 vCPUs (AMD EPYC, AMD EPYC 9755, Intel Xeon, Intel Xeon Platinum 8488C).", "one route's r²SCAN+rVV10 relaxations and elastic bands in our DFT code, with starts and steps from PET-MAD (96 atoms): 608 s on 8 vCPUs (AMD EPYC 9755).", "r²SCAN+rVV10 single points in our DFT code, with a search for lower electronic states and Bader charges (96 atoms): 630 s on 8 vCPUs (AMD EPYC 9755).", "the phases, bands and saddle relaxed again in r²SCAN, in our DFT code, with steps from PET-MAD (96 atoms): 351 s on 8 vCPUs (AMD EPYC 9755).", "r²SCAN single points in our DFT code, with a search for lower electronic states (96 atoms): 380 s on 8 vCPUs (AMD EPYC 9755).", "the phases, bands and saddle relaxed again in PBEsol, in our DFT code, with steps from PET-MAD (96 atoms): 450 s on 8 vCPUs (AMD EPYC 9755).", "PBEsol single points in our DFT code, with a search for lower electronic states (96 atoms): 124 s on 8 vCPUs (AMD EPYC 9755).", "the phases, bands and saddle relaxed again in LDA, in our DFT code, with steps from PET-MAD (96 atoms): 322 s on 8 vCPUs (AMD EPYC 9755).", "LDA single points in our DFT code, with a search for lower electronic states (96 atoms): 61 s on 8 vCPUs (AMD EPYC 9755).", "HSE06 single points in our DFT code, with a search for lower electronic states (96 atoms): 33 s on one H100."]}